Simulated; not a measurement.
{"formula": "C3H6BiN9O", "space_group": "P2_1/c", "property": "electric field gradients and quadrupole couplings", "method": {"name": "r²SCAN+rVV10", "program": "dft", "known_error": "In our tests on 74 crystals, 83 quadrupole couplings of various elements lay typically 10% from the measured ones, and within 25% four times in five, though small ones can be far off."}, "notes": ["The gradients are for atoms at rest. Vzz is the tensor's principal value of largest size. A coupling is the size of eQVzz/h, for the isotope's tabulated quadrupole moment Q (Stone, IAEA, INDC(NDS)-0833, 2021, and for Bi arXiv:2503.19488). A site's number counts its element's sites in the structure's order. The gradients are calculated with harder PAW data than usual, which can change the gradients at elements other than Bi by about a tenth.", "Spin–orbit coupling is left out, which can move the gradients at and beside Bi. In our tests it moved some heavy elements' by next to nothing, and Bi's in Bi₂Se₃ by over half.", "Our tests had no ²H, and no ¹⁴N in a molecule. Where water or a CH₃, NH₃ or NH₄ group turns, a measured coupling is an average, and can be far smaller.", "The remaining notes are on the crystal's structure and ground state.", "r²SCAN makes azides too stable beside N₂. So an azide can seem stable though the real one would release energy by giving off N₂.", "The gap in r²SCAN+rVV10 is typically 20 to 30% too narrow, by our tests.", "With spin–orbit coupling a gap in r²SCAN+rVV10 is usually too narrow, so it needn't be nearer the real one than the gap without."], "caution": "Some of these results are doubtful; see the notes after them.", "values": {"sites": {"Bi": {"Vzz_1e21_V_per_m2": -10.9, "asymmetry": 0.46, "Vzz_axis": "at 63° to its shortest bond (to N)", "isotope": "209Bi", "quadrupole_coupling_size_MHz": 112, "highest_NQR_line_MHz": 18.3}, "C1": {"Vzz_1e21_V_per_m2": 6.86, "asymmetry": 0.17}, "C2": {"Vzz_1e21_V_per_m2": -0.79, "asymmetry": 0.92}, "C3": {"Vzz_1e21_V_per_m2": -0.79, "asymmetry": 0.68}, "O": {"Vzz_1e21_V_per_m2": -16.4, "asymmetry": 0.08, "isotope": "17O", "quadrupole_coupling_size_MHz": 10.2, "highest_NQR_line_MHz": 3.05}, "N1": {"Vzz_1e21_V_per_m2": 6.92, "asymmetry": 0.5, "isotope": "14N", "quadrupole_coupling_size_MHz": 3.42, "highest_NQR_line_MHz": 2.99}, "N2": {"Vzz_1e21_V_per_m2": 5.3, "asymmetry": 0.23, "isotope": "14N", "quadrupole_coupling_size_MHz": 2.62, "highest_NQR_line_MHz": 2.11}, "N3": {"Vzz_1e21_V_per_m2": -1.12, "asymmetry": 0.15, "isotope": "14N", "quadrupole_coupling_size_MHz": 0.551, "highest_NQR_line_MHz": 0.434}, "N4": {"Vzz_1e21_V_per_m2": -1.26, "asymmetry": 0.13, "isotope": "14N", "quadrupole_coupling_size_MHz": 0.622, "highest_NQR_line_MHz": 0.487}, "N5": {"Vzz_1e21_V_per_m2": -2.06, "asymmetry": 0.61, "isotope": "14N", "quadrupole_coupling_size_MHz": 1.02, "highest_NQR_line_MHz": 0.921}, "N6": {"Vzz_1e21_V_per_m2": 2.05, "asymmetry": 0.61, "isotope": "14N", "quadrupole_coupling_size_MHz": 1.01, "highest_NQR_line_MHz": 0.912}, "N7": {"Vzz_1e21_V_per_m2": 6.73, "asymmetry": 0.48, "isotope": "14N", "quadrupole_coupling_size_MHz": 3.33, "highest_NQR_line_MHz": 2.89}, "N8": {"Vzz_1e21_V_per_m2": -1.17, "asymmetry": 0.12, "isotope": "14N", "quadrupole_coupling_size_MHz": 0.576, "highest_NQR_line_MHz": 0.45}, "N9": {"Vzz_1e21_V_per_m2": 1.97, "asymmetry": 0.87, "isotope": "14N", "quadrupole_coupling_size_MHz": 0.972, "highest_NQR_line_MHz": 0.94}, "H1": {"Vzz_1e21_V_per_m2": 2.64, "asymmetry": 0.03, "isotope": "2H", "quadrupole_coupling_size_MHz": 0.182, "highest_NQR_line_MHz": 0.138}, "H2": {"Vzz_1e21_V_per_m2": 2.7, "asymmetry": 0.03, "isotope": "2H", "quadrupole_coupling_size_MHz": 0.186, "highest_NQR_line_MHz": 0.141}, "H3": {"Vzz_1e21_V_per_m2": 2.69, "asymmetry": 0.04, "isotope": "2H", "quadrupole_coupling_size_MHz": 0.186, "highest_NQR_line_MHz": 0.141}, "H4": {"Vzz_1e21_V_per_m2": 2.72, "asymmetry": 0.04, "isotope": "2H", "quadrupole_coupling_size_MHz": 0.188, "highest_NQR_line_MHz": 0.143}, "H5": {"Vzz_1e21_V_per_m2": 2.64, "asymmetry": 0.04, "isotope": "2H", "quadrupole_coupling_size_MHz": 0.183, "highest_NQR_line_MHz": 0.139}, "H6": {"Vzz_1e21_V_per_m2": 2.71, "asymmetry": 0.03, "isotope": "2H", "quadrupole_coupling_size_MHz": 0.187, "highest_NQR_line_MHz": 0.142}}}, "structure": {"cell": {"a": 12.708, "b": 11.31, "c": 6.216, "beta": 90.63}, "sites": [["Bi", "4e", 0.1068, 0.1299, 0.3677], ["C", "4e", 0.3448, 0.5466, 0.8868], ["C", "4e", 0.3808, 0.5428, 0.66], ["C", "4e", 0.3943, 0.6349, 0.0354], ["O", "4e", 0.2768, 0.0204, 0.4548], ["N", "4e", 0.0019, 0.2319, 0.068], ["N", "4e", 0.0615, 0.5068, 0.181], ["N", "4e", 0.088, 0.7425, 0.8874], ["N", "4e", 0.1065, 0.4982, 0.3493], ["N", "4e", 0.1516, 0.0083, 0.0111], ["N", "4e", 0.1728, 0.7217, 0.8422], ["N", "4e", 0.209, 0.2295, 0.6627], ["N", "4e", 0.2981, 0.2098, 0.7219], ["N", "4e", 0.3824, 0.1922, 0.779], ["H", "4e", 0.3319, 0.6069, 0.572], ["H", "4e", 0.3394, 0.6588, 0.1615], ["H", "4e", 0.3673, 0.0436, 0.0875], ["H", "4e", 0.4224, 0.7123, 0.9489], ["H", "4e", 0.4624, 0.5713, 0.6469], ["H", "4e", 0.464, 0.5941, 0.1096]], "relaxed_in": "r²SCAN+rVV10", "starting_structure": "a measured one from the Crystallography Open Database"}, "ground_state": {"method": "r²SCAN+rVV10", "program": "dft", "energy_above_hull_meV_per_atom": 388, "magnetic_order": "none"}, "notes_on_the_results": {"notes": ["By Löwdin's projections, Bi's p orbital along the axis of Vzz holds 0.55 electrons, and the two across it 0.52 each on average. These counts move charge from anions to cations, so they compare only between sites with like neighbours, and to about 0.03 electron. In our tests an imbalance of under 0.2 electron followed the gradient poorly.", "Where the asymmetry is near 1, Vzz's sign and axis say little.", "The remaining notes are on the crystal's structure and ground state.", "The ground state's band edges weren't searched for again with spin–orbit coupling, so its gap with that may be too wide."]}, "run_times": {"this_property": ["r²SCAN+rVV10 single point with electric field gradients (80 atoms, 54 k-points, 800 eV cutoff): 95 s on 16 vCPUs (AMD EPYC).", "r²SCAN+rVV10 single point (80 atoms, 54 k-points): 68 s on 16 vCPUs (AMD EPYC).", "Together these used 43 vCPU-minutes."]}}